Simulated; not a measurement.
{"title": "GeH₂ leaving (*Ge)GeH₃, on Si₀.₅Ge₀.₅(100)-(2×1), with one H on each dimer atom (after 2 H₂)", "sort": "elimination of a divalent product", "process": "chemical etching, by neutral molecules or atoms in a vacuum, with no ions, light or solvent", "equation": "(*Ge)GeH₃ → *GeH + GeH₂(g)", "notation": "A star marks an atom that is bound to the rest of the solid, a dot a dangling bond, and (g) one molecule or atom in the gas.", "surface": "Si₀.₅Ge₀.₅(100)-(2×1), with one H on each dimer atom. The surface had already been through (*Ge)₂(*SiH)GeH + H₂(g) → (*Ge)₂GeH₂ + *SiH₂. Then came (*Ge)₂GeH₂ + H₂(g) → (*Ge)GeH₃ + *GeH. Each earlier step gave the lowest such product that a search found, whatever its barrier.", "series": [{"series": "A surface atom hands back one end group and leaves with two (the atom's end groups: H₃; the atom's bonds to the solid: 1; the earlier steps: 2 × H₂; the group that moves: H)", "what_changes": "the surface and its site", "here": "Si₀.₅Ge₀.₅(100)-(2×1), with one H on each dimer atom; site 1; (*Ge)GeH₃"}], "method": {"slab": "The slab was cut from the bulk crystal, with 7 atomic layers and an H-capped back. The lowest 2 layers and their H are held. For this record DFT relaxed all but the 32 held atoms of the slab's 84 (Ge₂₈Si₂₈H₂₈), in a periodic cell of 11.07 by 11.07 Å at 90° (1.22 nm²) that is 25 Å high. The cell's sides and the held atoms' places were set beforehand, with our DFT code, another plane-wave PAW code.", "dft": "Plane-wave PAW DFT in VASP 6.6.1, with a cutoff of 500 eV, a 2×2 mesh of k-points shifted from Γ by 0.5 and 0.5 of a step, Gaussian smearing of 0.01 eV and a dipole correction. Each gas is one molecule in a box, at the same cutoff. The PAW datasets are VASP's Ge_GW, Ge_d, H_GW and Si, whose projectors are applied in real space on slabs. Of an element's two, the one with the d shell as valence is for its atoms in the bonds that the search named, those that leave, those bound to N, O or F before the step, and a gas's. Structures were converged on r²SCAN+rVV10's own forces, to 0.03 eV/Å unless a doubt says otherwise, by our optimiser, in which a learned potential only chooses the next point. Each energy is then a single point from a fresh start, with its total moment held at a whole number. Where a closed shell on a slab had orbitals that polarise easily, or a narrow gap, a start with opposed moments was tried too, and a triplet if that won, if the gap was narrow or, in r²SCAN+rVV10, if one atom had filled and empty levels close together. A molecule with a small gap was tried at other total moments. Other methods began from r²SCAN+rVV10's moments, and on a slab kept an open shell's total. The lowest state is given, and that search can miss a lower one. The values in HSE06-D3(BJ), rev-vdW-DF2 and RPBE are such single points on r²SCAN+rVV10's structures, and not those methods' own minima or saddles. RPBE has no dispersion term, so can put a state that dispersion binds, as it does a large adsorbed molecule, far too high. Short launches in RPBE start each run, seed its spins, and print the charges of r²SCAN+rVV10's orbitals, which they then hold still. Their energies and forces, of which VASP can warn, aren't used. HSE06's exact exchange is on VASP's coarser grid (PRECFOCK = Fast), which by an estimate puts about 1% of such cases off by 0.02 to 0.05 eV, or over 10% of a small value.", "search": "Paths were searched with the potential PET-MAD (PET-MAD-S 1.6, learned from r²SCAN without spin), with D3(BJ) added. From 3 choices of reacting atoms it relaxed 112 poses with the bonds half made, tried to climb from 17 of them to saddles, and drove the bonds from 10 other starts, and found 12 paths, repeats included. 5 of the lowest paths were then tried in DFT. The record gives the lowest, preferring those without side reactions. Each saddle has a negative curvature in DFT, and was followed down on both sides. A lower path, or another reaction altogether, may exist. Beside those counts, a second search from 37 new starts, with another learned potential, offered DFT two further paths. The lowest product was also sought by a second search, from new starts.", "clusters": "A value “on a cluster” is the slab's in HSE06-D3(BJ), plus the named method's less HSE06-D3(BJ)'s on H12Ge4Si, which is cut from each structure around the reacting atoms, with H on its 8 cut bonds. A gas is its own cluster. Those runs are PySCF's, all-electron and scalar-relativistic (X2C), with density fitting and no counterpoise correction. The functionals are in x2c-TZVPPall with added diffuse functions, and the VV10 and rVV10 terms are evaluated on densities that were converged without them. CCSD(T) is on restricted Hartree–Fock orbitals in x2c-TZVPPall, with a frozen core, and without the empty natural orbitals that MP2 and HSE06 hardly fill. MP2 adds those orbitals and the step to x2c-QZVPPall with diffuse functions, without extrapolating. Whatever the cluster leaves out, such as most of a molecule's binding by dispersion, stays the hybrid's. As a test of the cut, the change from r²SCAN+rVV10 to HSE06-D3(BJ) in the reaction energy differs by 0.12 eV between cluster and slab, or 6% of that value. In six steps of deposition, ωB97M-V's values on a cluster lay a mean 0.07 eV (6%) from its values on the whole slab in our DFT code, mostly binding more, and 0.19 eV (25%) for one adsorption.", "zero_point_terms": "They are harmonic, from the vibrations of 9 atoms at and around the reacting bonds, with all the others held. DFT's are from central differences of 0.03 Å, which soften the turning of an X–H, so that a free H₂'s or HF's reads up to about 200i cm⁻¹. "}, "known_errors": ["Against seven measured activation energies of eliminations from silanes, halodisilanes and germanes in the gas, r²SCAN+rVV10 with zero-point terms was off by 0.18 eV on average (8%), and missed our mark on the changes between like reactions (0.28 eV off, or about 100% of their mean size). On those molecules ωB97M-V (7%) and CCSD(T) (5%) met our marks. Taking SiF₂, SiCl₂, GeCl₂ or GeBr₂ out of a whole dimer on a perfect (100) terrace needed about twice the energy that their measured desorption temperatures imply (2.1 eV or 93% more, for an assumed prefactor of 10¹⁴ per second), which missed our mark, so a real face probably loses them by another route. These checks, and any counts of repeated searches, are from calculations in our DFT code, another code. The quickest 26 of 28 steps that were searched afresh in both codes had the same sort of outcome, though in one a search found only a part of the path. Their r²SCAN+rVV10 barriers and other energies differed by a mean 0.018 eV (under 2%), and by at most 0.05 eV but for two reaction energies (0.13 and 0.28 eV), whose searches probably found different products. The other 2 weren't compared.", "In a random 44 steps with a whole barrier, a harder search from another seed moved that by a mean 0.04 eV (3%), and lowered no highest saddle by over 0.05 eV, but in two it found only a barrier 0.3 or 0.5 eV (5 or 48%) higher. Of eight with a partial or stray path, it lowered one by 1.05 eV (75% of those barriers' mean). Of 11 with no barrier, it gave a saddle in one. ", "Energies are electronic ones, extrapolated to no smearing, with no zero-point, thermal or entropy terms and no spin–orbit coupling. They hold for this slab and coverage, and the slab's size wasn't varied for this case.", "A surface that earlier steps prepared may not be in its lowest form. ", "The earlier steps leave the group in a pit, where its neighbours' new atoms can press on it, and its leaving relieves that strain. "], "doubts": ["The alloy is one random arrangement, with each layer half Ge and every dimer Si–Ge, whereas Ge gathers at a real face.", "Some of these results are doubtful; see the notes after them."], "reacting_bonds": {"mechanism_searched": "The reacting Ge atom hands H to the Ge atom below it, and leaves.", "site_and_mechanism": "directly", "bonds_to_form": ["Ge44–H83"], "bonds_to_break": ["Ge52–H83", "Ge52–Ge44"]}, "outcome": "One saddle was found on the path. After that the new bonds are made, but what leaves had to be dragged off, and fell back when it was let go, so the path's end is no minimum. The path's end lies 0.53 eV above the saddle, so the whole step needs more than its barrier. The step's largest rise is from the surface before the step to the products apart.", "values": [{"quantity": "barrier, for a part of the step", "definition": "The energy of the saddle less that of the surface before the step.", "eV": {"r²SCAN+rVV10": 1.42, "CCSD(T) on a cluster": 1.62, "HSE06-D3(BJ)": 1.51, "rev-vdW-DF2": 1.28, "RPBE": 1.28, "ωB97M-V on a cluster": 1.57}, "agreement": "The slab's 3 methods with dispersion span 0.23 eV, or 16% of r²SCAN+rVV10's value.", "zero_point_term_to_add_eV": {"r²SCAN+rVV10": -0.08}}, {"quantity": "largest rise", "definition": "Each method's own largest rise from one state to a later one, between the reactants and the products, among the states that it calculated. In r²SCAN+rVV10 it's from the surface before the step to the products apart.", "eV": {"r²SCAN+rVV10": 2.2, "CCSD(T) on a cluster": 2.12, "HSE06-D3(BJ)": 2.28, "rev-vdW-DF2": 2.0, "RPBE": 1.39, "ωB97M-V on a cluster": 2.03}, "agreement": "The slab's 3 methods with dispersion span 0.28 eV, or 13% of r²SCAN+rVV10's value.", "zero_point_term_to_add_eV": {"r²SCAN+rVV10": -0.15}}, {"quantity": "reaction energy", "definition": "The energy of the products apart less that of the surface before the step. It's negative where the step releases energy. The surface after was relaxed from this path's end, and may not be in its lowest form.", "eV": {"r²SCAN+rVV10": 2.2, "CCSD(T) on a cluster": 2.12, "HSE06-D3(BJ)": 2.28, "rev-vdW-DF2": 2.0, "RPBE": 1.39, "ωB97M-V on a cluster": 2.03}, "agreement": "The slab's 3 methods with dispersion agree on the sign, and span 0.28 eV, or 13% of r²SCAN+rVV10's value. RPBE, without dispersion, has the same sign as r²SCAN+rVV10.", "zero_point_term_to_add_eV": {"r²SCAN+rVV10": -0.15}}], "notes": ["Where two minima follow each other on the path, the saddle between them wasn't located. They can differ in conformation or in bonding.", "A separate search over sites and conformers found no product of this equation alone that lies more than 0.05 eV below this path's.", "No rate is given, since the barrier or the vibrations that were calculated don't support one."], "states": {"about": "All of these are r²SCAN+rVV10's, unless a key names another method. An atom's number is its place in the cell, and a bonded neighbour is any atom within about 1.3 times the sum of the covalent radii, which at a saddle can be a mere contact. Energies count from the surface before the step, with any arriving gas far away. An imaginary wavenumber is from DFT's curvature along a direction that the optimiser's model gave, so its size is roughly a lower limit. Stiff vibrations are the harmonic ones above 1300 cm⁻¹, of the atoms around the reacting bonds alone. A slab's gap and edges are those of the whole thin slab at its k-points, surface states and underside included, so they aren't the material's own. Those points omit Γ, so they can overstate even the slab's gap, and serve only to compare states. Where a molecule has no bound empty level, its LUMO is a state of its box. The dipole is the whole cell's, and is positive where its positive end is on top. Bader's charges are left out where their basins were doubtful, and on a slab with covalent bonds between like atoms, where their signs can mislead. Hirshfeld's are on another scale, and are usually several times smaller. ", "in_order": [{"state": "the surface before the step", "is": "a minimum", "energy_eV": 0.0, "lengths_Å": {"Ge44–H83": 3.38, "Ge52–H83": 1.53, "Ge52–Ge44": 2.44}, "stiff_vibrations_per_cm": [2076, 2109, 2129, 2156], "bonded_neighbours_Å": {"Ge44": "Si51 2.39, Ge52 2.44, Ge39 2.45, Ge36 2.47", "Ge52": "H83 1.53, H76 1.53, H81 1.54, Ge44 2.44", "H83": "Ge52 1.53"}, "hirshfeld_charges_e": {"Ge44": 0.0, "Ge52": 0.17, "H83": -0.06}, "gap_eV": {"r²SCAN+rVV10": 1.8, "HSE06-D3(BJ)": 2.19}, "band_edges_from_the_vacuum_eV": {"r²SCAN+rVV10": {"highest_filled": -5.1, "lowest_empty": -3.3}, "HSE06-D3(BJ)": {"highest_filled": -5.31, "lowest_empty": -3.12}}, "dipole_e_Å": -0.01}, {"state": "the path's start", "is": "a minimum", "energy_eV": 0.0, "lengths_Å": {"Ge44–H83": 3.38, "Ge52–H83": 1.53, "Ge52–Ge44": 2.44}}, {"state": "the saddle", "is": "a saddle", "energy_eV": 1.42, "lengths_Å": {"Ge44–H83": 1.88, "Ge52–H83": 1.73, "Ge52–Ge44": 2.54}, "angles_deg": {"Ge52–H83–Ge44": 89, "Ge52–Ge44–H83": 43}, "imaginary_wavenumber_per_cm": 303, "stiff_vibrations_per_cm": [1429, 1986, 2025, 2181], "bonded_neighbours_Å": {"Ge44": "H83 1.88, Si51 2.39, Ge39 2.48, Ge36 2.50, Ge52 2.54", "Ge52": "H76 1.55, H81 1.55, H83 1.73, Ge44 2.54", "H83": "Ge52 1.73, Ge44 1.88"}, "hirshfeld_charges_e": {"Ge44": 0.07, "Ge52": 0.08, "H83": -0.06}, "gap_eV": {"r²SCAN+rVV10": 1.79, "HSE06-D3(BJ)": 2.15}, "dipole_e_Å": -0.07}, {"state": "intermediate 1", "is": "a minimum", "energy_eV": 1.28, "lengths_Å": {"Ge44–H83": 1.63, "Ge52–H83": 1.89, "Ge52–Ge44": 2.76}}, {"state": "the path's end", "is": "no minimum, but the point to which the atoms were dragged", "energy_eV": 1.95, "lengths_Å": {"Ge44–H83": 1.55, "Ge52–H83": 3.04, "Ge52–Ge44": 4.13}}, {"state": "the surface after the step", "is": "a minimum", "lengths_Å": {"Ge44–H83": 1.54}, "stiff_vibrations_per_cm": [2064, 2162], "bonded_neighbours_Å": {"Ge44": "H83 1.54, Si51 2.37, Ge36 2.43, Ge39 2.45", "H83": "Ge44 1.54"}, "hirshfeld_charges_e": {"Ge44": 0.04, "H83": -0.06}, "gap_eV": {"r²SCAN+rVV10": 1.82, "HSE06-D3(BJ)": 2.23}, "band_edges_from_the_vacuum_eV": {"r²SCAN+rVV10": {"highest_filled": -5.09, "lowest_empty": -3.26}, "HSE06-D3(BJ)": {"highest_filled": -5.3, "lowest_empty": -3.07}}, "dipole_e_Å": 0.01}, {"state": "the leaving gas", "is": "a molecule of GeH₂", "stiff_vibrations_per_cm": [1906, 1919], "bonded_neighbours_Å": {"Ge52": "H76 1.59, H81 1.59"}, "hirshfeld_charges_e": {"Ge52": 0.23}, "homo_lumo_gap_eV": {"r²SCAN+rVV10": 2.44, "HSE06-D3(BJ)": 3.16}}]}, "structures": {"about": "Positions in Å of the reacting groups and the atoms that hold them, with the vacuum along +z. The minima and saddles are r²SCAN+rVV10's. The slab is periodic in its plane, so two bonded atoms may be printed a cell apart.", "the path's start": "Ge36 5.65 2.83 12.53; Ge39 8.31 -0.06 12.62; Ge44 6.85 1.29 14.05; Si51 4.91 0.38 15.11; Ge52 8.18 1.65 16.07; H76 9.68 1.75 15.79; H81 7.94 0.37 16.87; H83 7.74 2.85 16.91", "the saddle": "Ge36 5.62 2.81 12.53; Ge39 8.35 -0.04 12.63; Ge44 6.80 1.24 14.07; Si51 4.85 0.36 15.14; Ge52 7.99 1.49 16.30; H76 8.84 2.74 16.65; H81 6.87 1.47 17.37; H83 6.96 2.55 15.41", "the surface after the step": "Ge36 5.57 2.81 12.44; Ge39 8.33 -0.03 12.62; Ge44 6.78 1.33 13.95; Si51 4.93 0.41 15.12; H83 7.57 2.16 14.97"}, "notes_on_the_results": {"doubts": ["Another proposed path, which might be lower, came to nothing in DFT. What was to leave only moved into another bond."]}, "run_times": ["search for the lowest product with the learned potential PET-MAD and D3(BJ), 3 runs (82 to 84 atoms): 171 to 359 s each on 16 vCPUs (AMD EPYC).", "relaxations with the learned potential PET-MAD and D3(BJ) (84 atoms): 250 s on 8 vCPUs (AMD EPYC).", "search for the step's paths with the learned potential PET-MAD and D3(BJ) (84 atoms): 3,397 s on 16 vCPUs (AMD EPYC).", "starts for a second search with the learned potential PET-MAD and D3(BJ) (84 atoms): 352 s on 8 vCPUs (AMD EPYC).", "searches for saddles and their ends with a learned potential, and not DFT (84 atoms): 52 s on one shared H100.", "single points on a second search's paths with the learned potential PET-MAD and D3(BJ) (84 atoms): 38 s on 4 vCPUs (Intel Xeon).", "first guesses at the step's saddles with the learned potential PET-MAD and D3(BJ) (84 atoms): 445 s on 16 vCPUs (AMD EPYC).", "relaxations with a learned potential, and not DFT (81 atoms): 7 s on one shared H100.", "checks of the proposed structures with the learned potential PET-MAD and D3(BJ) (84 atoms): 21 s on 8 vCPUs (AMD EPYC).", "single points of a molecule or a capped cluster in HSE06-D3(BJ), ωB97M-V, r²SCAN+rVV10, in a triple-zeta basis, in PySCF, 4 runs (3 to 17 atoms): 13 to 164 s each on 8 vCPUs (Intel Xeon).", "CCSD(T) of a molecule or a capped cluster in a triple-zeta basis, with MP2 in a quadruple-zeta one, in PySCF, 2 runs (17 atoms): 657 to 750 s each on 16 vCPUs (Intel Xeon).", "CCSD(T) of a molecule or a capped cluster in a triple-zeta basis, with MP2 in a quadruple-zeta one, in PySCF, 2 runs (3 to 14 atoms): 11 to 353 s each on 8 vCPUs (Intel Xeon)."]}